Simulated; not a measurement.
{"formula": "Sc3Zr2Sb3", "space_group": "P6_3/mcm", "property": "orbital make-up of the electronic states", "method": {"name": "r²SCAN, with Löwdin's projections of the states", "program": "our DFT code", "known_error": "In our tests on 61 crystals, our DFT code and VASP agreed within 0.05 eV on a centre and 1 point on a share nine times in ten, but another choice of orbitals often changes a share by 10 to 60% of itself, and typically moves a centre by 0.1 eV, or by 0.3 for an early metal's d and 0.7 for a metal's p."}, "notes": ["Our DFT code projects the states on free atoms' orbitals, made orthogonal by Löwdin's method, and our own script averages over energy, so counts and shares are approximate.", "A shell's centre is the mean energy of the middle 80% of its filled states, over all its element's atoms, and its marks are the means around their 10% and 90% points. Its count includes its share of the bonds, so a formally empty shell has one too.", "Energies are from the Fermi level, and states are counted down to −17 eV. A shell may have gaps between its marks, so its centre is a mean and needn't be a level. Weight in a distant band can pull a mark far out, and the centre too.", "Densities of states are of both spins, and are converged to about 5%, except beside narrow peaks and in dips. Those at the Fermi level are averaged over about 0.1 eV, so beside a steep edge they take in its tail.", "The rest of the states lies in shells that aren't named, such as most elements' outer s, or in no orbital, as between the atoms. Most metals' empty p shells aren't projected on, so their neighbours' counts and shares take in part of that weight.", "The d shell of Sc is wide enough to take in part of the neighbours' states, so its weight in the filled states and at the Fermi level can be too high.", "These states are calculated without spin–orbit coupling, which would split Sb 5p."], "values": {"filled_shells": {"Sc 3d": {"electrons_per_atom": 1.9, "centre_eV": -1.58, "lower_mark_eV": -5.4, "upper_mark_eV": -0.3}, "Zr 4d": {"electrons_per_atom": 3.4, "centre_eV": -1.96, "lower_mark_eV": -5.8, "upper_mark_eV": -0.3}, "Sb 5s": {"electrons_per_atom": 1.5, "centre_eV": -10.24, "lower_mark_eV": -11.1, "upper_mark_eV": -8.2}, "Sb 5p": {"electrons_per_atom": 3.8, "centre_eV": -3.56, "lower_mark_eV": -5.2, "upper_mark_eV": -2.0}}, "states_at_the_fermi_level_per_eV_per_atom": 0.52, "mean_states_per_eV_per_atom_in_ranges_from_the_fermi_level": {"−1.5 to 0 eV": 0.66, "−0.3 to 0 eV": 0.6, "0 to 0.3 eV": 0.48, "0 to 1.5 eV": 0.73}, "shares_at_the_fermi_level_percent": {"Zr 4d": 43, "Sc 3d": 42, "Sb 5p": 6, "Sb 5s": 1, "the rest": 9}, "states_at_the_fermi_level_per_eV_per_atom_of_its_element": {"Sc 3d": 0.58, "Zr 4d": 0.89, "Sb 5s": 0.008, "Sb 5p": 0.08}}, "structure": {"cell": {"a": 8.508, "c": 5.831}, "sites": [["Sc", "6g", 0.256, 0, 0.25], ["Zr", "4d", "1/3", "2/3", 0], ["Sb", "6g", 0.6182, 0, 0.25]], "relaxed_in": "r²SCAN", "starting_structure": "a calculated one from the Alexandria database"}, "ground_state": {"method": "r²SCAN", "program": "our DFT code", "energy_above_hull_meV_per_atom": 0, "magnetic_order": "none"}, "notes_on_the_results": {"notes": ["Within 1.5 eV of the Fermi level the density of states, per eV and atom and averaged over about 0.1 eV, is highest (1.07) at −0.40 eV. It stays above half of that from −1.13 to −0.12 eV. Within 1.5 eV of the Fermi level it is lowest (0.12) at the lower end of that range."]}, "run_times": {"this_property": ["Our DFT code, r²SCAN single point with density of states (16 atoms, 150 k-points, 891-point k-mesh for the density of states): 27 s on 16 vCPUs (AMD EPYC)."]}}